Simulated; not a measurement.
{"formula": "LiGaTe2", "space_group": "I-42d", "property": "relaxed structure and ground state", "method": {"name": "optB86b-vdW", "program": "VASP 6.6.1", "in_general": "The crystal is relaxed with density functional theory in VASP, a plane-wave PAW code, using optB86b-vdW, a nonlocal van der Waals functional, with spin. DFT starts from a learned potential's guess (PET-MAD or PET-OMat) where that lies near the starting structure, and from the starting structure too where the guess goes far. A few collinear magnetic orders are tried wherever a moment survives, and the relaxation keeps the starting symmetry unless such an order lowers it. All this is at 0 K, for perfectly ordered crystals, without zero-point energy, spin–orbit coupling or a Hubbard U. VASP gives the energies, forces and stresses, and our own optimiser moves the atoms and the cell, with the stress corrected for the finite cutoff.", "caveats": ["Spin–orbit coupling, which is left out, may narrow this gap. In our tests on 257 tellurides, pooled over methods from PBE and r²SCAN to hybrids and G₀W₀, it took 0.2 eV off the gap in the median, and up to 0.6."]}, "values": {"volume_Å3_per_atom": 29.95, "density_g_per_cm3": 4.6, "formation_energy_eV_per_atom": -0.598, "band_gap_eV": 1.63, "least_direct_gap_eV": 1.63, "magnetic_order": "none"}, "structure": {"cell": {"a": 6.352, "c": 11.876}, "sites": [["Li", "4a", 0, 0, 0], ["Ga", "4b", 0, 0, 0.5], ["Te", "8d", 0.2617, 0.25, 0.125]], "relaxed_in": "optB86b-vdW", "starting_structure": "a calculated one from the Materials Project", "before_relaxation": {"space_group": "I-42d", "cell": {"a": 6.357, "c": 11.859}, "sites": [["Li", "4a", 0, 0, 0], ["Ga", "4b", 0, 0, 0.5], ["Te", "8d", 0.2661, 0.25, 0.125]]}}, "notes_on_the_results": {"notes": ["Relaxed LiGaTe₂: space group I-42d, 8 atoms in the primitive cell, 29.95 Å³ per atom, 4.60 g/cm³", "Neighbours: Li has 4 Te at 2.74 Å [LiTe₄ tetrahedron, angles 107 to 114°]. Ga has 4 Te at 2.65 Å [GaTe₄ tetrahedron]. Te has 2 Ga at 2.65 Å and 2 Li at 2.74 Å.", "Formation energy: −0.598 eV per atom, from bcc Li (space group Im-3m), α-Ga (space group Cmce) and trigonal Te (space group P3_121).", "Magnetism: no moments survive from a start with parallel spins.", "Band gap (optB86b-vdW): 1.63 eV, direct, at Γ. Spin–orbit coupling, which is left out, may narrow this gap. In our tests on 257 tellurides, pooled over methods from PBE and r²SCAN to hybrids and G₀W₀, it took 0.2 eV off the gap in the median, and up to 0.6."]}, "run_times": {"this_calculation": ["VASP, optB86b-vdW single point, 2 runs (8 atoms): 32 s (3×3×3 k-mesh, spin-polarised, light settings) and 36 s (5×5×5 k-mesh) on 16 vCPUs.", "The learned potential PET-OMat, finite-difference Hessian to precondition DFT's relaxation (8 atoms): 9 s on 4 vCPUs (AMD EPYC).", "VASP, optB86b-vdW relaxation (8 atoms, 3×3×3 k-mesh, 3 steps): 53 s on 16 vCPUs (Intel Xeon).", "VASP, optB86b-vdW single point with band energies (8 atoms, 36 k-points, bands at 69 k-points): 64 s on 16 vCPUs (Intel Xeon).", "Together these used 50 vCPU-minutes."]}}